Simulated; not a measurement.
{"formula": "TaS3", "space_group": "P2_1/m", "property": "orbital make-up of the electronic states", "method": {"name": "r²SCAN+rVV10, with Löwdin's projections of the states", "program": "our DFT code", "known_error": "In our tests on 61 crystals, our DFT code and VASP agreed within 0.05 eV on a centre and 1 point on a share nine times in ten, but another choice of orbitals often changes a share by 10 to 60% of itself, and typically moves a centre by 0.1 eV, or by 0.3 for an early metal's d and 0.7 for a metal's p."}, "notes": ["Our DFT code projects the states on free atoms' orbitals, made orthogonal by Löwdin's method, and our own script averages over energy, so counts and shares are approximate.", "A shell's centre is the mean energy of the middle 80% of its filled states, over all its element's atoms, and its marks are the means around their 10% and 90% points. Its count includes its share of the bonds, so a formally empty shell has one too.", "Energies are from the valence-band top, and states are counted down to −17 eV. A shell may have gaps between its marks, so its centre is a mean and needn't be a level. Weight in a distant band can pull a mark far out, and the centre too.", "The shares of the highest filled and the lowest empty state are means over any states that are degenerate with them. Those within 0.3 eV can differ, since a flatter band nearby can outweigh that state.", "The rest of the states lies in shells that aren't named, such as most elements' outer s, or in no orbital, as between the atoms. Most metals' empty p shells aren't projected on, so their neighbours' counts and shares take in part of that weight.", "These states are calculated without spin–orbit coupling, which would split Ta 5d.", "The remaining notes are on the crystal's structure and ground state.", "A crystal with this formula and space group has been made, but this one began from another, predicted structure, and needn't have the same arrangement of atoms."], "caution": "The crystal's structure or ground state is in some doubt; see the notes after the results.", "values": {"filled_shells": {"Ta 5d": {"electrons_per_atom": 3.7, "centre_eV": null, "lower_mark_eV": null, "upper_mark_eV": -1.4}, "S 3p": {"electrons_per_atom": 4.4, "centre_eV": -3.46, "lower_mark_eV": -6.5, "upper_mark_eV": -1.0}}, "shares_within_0.3_eV_of_the_valence_band_top_percent": {"S 3p": 82, "Ta 5d": 11, "the rest": 6}, "shares_within_0.3_eV_of_the_conduction_band_bottom_percent": {"Ta 5d": 56, "S 3p": 33, "the rest": 11}, "shares_of_the_highest_filled_state_percent": {"S 3p": 85, "Ta 5d": 9, "the rest": 7}, "shares_of_the_lowest_empty_state_percent": {"Ta 5d": 52, "S 3p": 38, "the rest": 10}}, "structure": {"cell": {"a": 9.404, "b": 3.386, "c": 9.869, "beta": 107.43}, "sites": [["Ta", "2e", 0.0529, 0.25, 0.3294], ["Ta", "2e", 0.37, 0.25, 0.8078], ["S", "2e", 0.1157, 0.25, 0.6028], ["S", "2e", 0.4307, 0.25, 0.0896], ["S", "2e", 0.5901, 0.25, 0.3679], ["S", "2e", 0.7387, 0.25, 0.6007], ["S", "2e", 0.7983, 0.25, 0.1297], ["S", "2e", 0.9188, 0.25, 0.8396]], "relaxed_in": "r²SCAN+rVV10", "starting_structure": "a guess, made by putting other elements into another crystal's structure, and relaxing or resizing it with learned potentials"}, "ground_state": {"method": "r²SCAN+rVV10", "program": "our DFT code", "energy_above_hull_meV_per_atom": 8, "magnetic_order": "none"}, "notes_on_the_results": {"notes": ["Part of Ta 5d lies far down, among the s bands, which pull its lower mark down to −11.2 eV, and can pull its centre too, which comes out at −4.20 eV, so neither is given as a value.", "The remaining notes are on the crystal's structure and ground state.", "The crystal lies 8 meV per atom above another structure of this formula, a measured one (COD 4514335) in space group P2_1/m too but with its atoms arranged differently.", "In r²SCAN+rVV10, a gap as narrow as this crystal's is often half the real one, or less."]}, "run_times": {"this_property": ["Our DFT code, r²SCAN+rVV10 single point with density of states (16 atoms, 108 k-points, 672-point k-mesh for the density of states): 31 s on 16 vCPUs (AMD EPYC)."]}}